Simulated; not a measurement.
{"formula": "CaAs4", "space_group": "P4_12_12", "property": "band gap under pressure", "method": {"name": "r²SCAN+rVV10, from cells of slightly less and more volume with the shape and atoms relaxed, at 0 K", "program": "dft", "known_error": "In our tests of r²SCAN on nine mostly stiff crystals without moments, the gap's dE/d ln V was on average 1.0 eV from the measured one and its dE/dP 7 meV per GPa, though a soft crystal's error per GPa can be many times that."}, "notes": ["The remaining notes are on the crystal's structure and ground state.", "The gap in r²SCAN+rVV10 is typically 20 to 30% too narrow, by our tests."], "values": {"gap_slope_with_pressure_meV_per_GPa": -32.0, "gap_slope_with_log_volume_eV": 1.38, "least_direct_gap_slope_with_log_volume_eV": 1.09, "hydrostatic_bulk_modulus_GPa": 43.1}, "structure": {"cell": {"a": 5.671, "c": 16.673}, "sites": [["Ca", "4a", 0.208, 0.208, 0], ["As", "8b", 0.0045, 0.0916, 0.6237], ["As", "8b", 0.0852, 0.6796, 0.7994]], "relaxed_in": "r²SCAN+rVV10", "starting_structure": "a guess, made by putting other elements into another crystal's structure, and relaxing or resizing it with learned potentials"}, "ground_state": {"method": "r²SCAN+rVV10", "program": "dft", "energy_above_hull_meV_per_atom": 47, "band_gap_eV": 1.24, "magnetic_order": "none"}, "notes_on_the_results": {"notes": ["With 2% less and more volume (steps of 0.02 in ln V), and the shape and atoms relaxed, the pressure changes by +0.90 and −0.82 GPa, which is a bulk modulus of 43.1 GPa. Each 1% of volume changes a by 0.38% and c by 0.23%.", "The r²SCAN+rVV10 gap changes by −28 meV when squeezed and by +27 meV when stretched, so dE/d ln V is 1.38 eV and dE/dP is −32.0 meV per GPa.", "The least direct gap changes by −23 meV when squeezed and by +21 meV when stretched, so its dE/d ln V is 1.09 eV and its dE/dP is −25.3 meV per GPa."]}, "run_times": {"this_property": ["r²SCAN+rVV10 relaxation in a fixed cell, 5 runs (20 atoms, 100 k-points): from 33 s (1 step) to 89 s (5 steps) on 16 vCPUs (Intel Xeon), summing to 5.1 min.", "r²SCAN+rVV10 single point with band energies, 3 runs (20 atoms, 16 k-points): from 14 s (bands at 23 k-points) to 27 s (bands at 20 k-points) on 16 vCPUs (Intel Xeon), summing to 59 s.", "Together these used 97 vCPU-minutes."]}}